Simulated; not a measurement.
{"formula": "La2Rh4In3", "space_group": "Cmce", "property": "optical response and colour of a metal", "method": {"name": "r²SCAN", "program": "dft", "known_error": "In our tests on 21 metals, its reflectance near 633 nm missed the measured one by 4 percentage points in the median, but by 19 to 28 in copper, TiN and AuAl₂, and in an earlier test by 38 in VN."}, "notes": ["The spectrum is that of independent particles, without local fields or spin–orbit coupling. The free electrons' damping isn't calculated, but taken as 0.1 eV. The transitions between bands are smeared by 0.1 eV, and their lifetimes, which would smooth peaks and dips, are left out.", "A reflectance is a flat surface's at normal incidence, and the colour is that of its mirror reflection in daylight. They and ε are means over polarisations. The film is free-standing and has that mean ε, and the sunlight is AM1.5G. The sphere is far smaller than the wavelength, and a value for a range is a mean over photon energy.", "r²SCAN misplaces the f levels of La, so the transitions from or to them are unreliable.", "The lowest plasmon is taken as the first energy at which ε₁ rises through zero with an ε₂ under 2, or under 5 if that zero is sharp. The strongest peak of energy loss can lie far higher. Over 8 eV ε₁ often grazes zero, so the plasmon can be many eV wide, and another zero could have counted. Its energy hasn't been tested against measurement."], "values": {"unscreened_plasma_energy_of_free_electrons_eV": 2.25, "least_unscreened_plasma_energy_over_polarisations_eV": 2.15, "polarisation_of_plasmon_and_onset": "along c", "lowest_plasmon_eV": 12.54, "interband_onset_eV": null, "reflectance_percent": {"450 nm": 48, "550 nm": 52, "633 nm": 54, "650 nm": 54}, "permittivity_at_633_nm": {"ε1": 0.29, "ε2": 21}, "interband_ε2": {"0.5 eV": 66, "0.75 eV": 54, "1 eV": 48, "1.25 eV": 31, "1.5 eV": 23, "2 eV": 20, "3 eV": 14, "5 eV": 7.9}, "colour_CIELAB": {"L*": 78, "a*": 0, "b*": 4, "C*": 4}, "sunlight_absorbed_by_an_opaque_piece_percent": 43, "daylight_through_a_10_nm_film_percent": 25, "width_of_hyperbolic_range_eV": 0.0, "absorption_of_a_small_sphere_in_water_um2_per_um3": {"400 to 700 nm": 16, "700 to 1350 nm": 5.3}, "mean_interband_ε2_from_800_to_2500_nm": 42}, "structure": {"cell": {"a": 6.014, "b": 17.406, "c": 7.084}, "sites": [["La", "8f", 0, 0.1038, 0.4236], ["Rh", "8e", 0.25, 0.422, 0.25], ["Rh", "8f", 0, 0.1646, 0.0297], ["In", "4a", 0, 0, 0], ["In", "8e", 0.25, 0.2647, 0.25]], "relaxed_in": "r²SCAN", "starting_structure": "a calculated one from the Open Quantum Materials Database"}, "ground_state": {"method": "r²SCAN", "program": "dft", "energy_above_hull_meV_per_atom": 0, "magnetic_order": "none"}, "notes_on_the_results": {"notes": ["The free electrons' plasma energy is 2.25 eV (2.2 along a, 2.1 along b and 2.4 along c). The plasmon is given for light polarised along c, where the crystal conducts best. That polarisation's ε₁ first rises through zero at 0.20 eV, but with an ε₂ of 144 that is too damped to count as a plasmon. The lowest zero that is sharp, or has little loss, is the plasmon at 12.54 eV.", "For light polarised along c, the ε₂ of the transitions between bands is already over 1 at 0.3 eV, the lowest energy that is looked at, so no onset is given. A clear window, in which it stays under 1 just above the plasmon, is looked for only where the plasmon lies under 5 eV.", "At 633 nm, by axis, ε is 0.87 + 21i along a, −1.1 + 19i along b and 1.1 + 21i along c.", "The absorption of a small sphere of it in water has no strong, clear peak between 0.5 and 5 eV, but rises to 65 μm² per μm³ by 5 eV. The sphere's plasmon needs ε₁ near −3.5 and a small ε₂.", "From 0.3 eV, the lowest energy that is looked at, to 1.09 eV, ε₁ is negative for one polarisation and positive for another, and that is the widest of several such stretches. But to count as hyperbolic it has to be larger in size than ε₂ in both, and no such range is 0.05 eV wide. Within that stretch it comes nearest at 0.32 eV, where ε is −24 + 107i along a, −2.8 + 159i along b and 26 + 114i along c."]}, "run_times": {"this_property": ["r²SCAN single point with independent-particle optics (18 atoms, 162 k-points, 324 bands, k·p interpolation between the k-points): 1.7 min on 16 vCPUs (AMD EPYC)."]}}